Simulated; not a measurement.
{"material": "amorphous SiO₂/largely crystalline HfO₂ with an oxide layer of 75% Y and 25% Tl", "family": "dipole layers between amorphous silica and largely crystalline hafnia", "design": {"dopant": "Tl", "codopant": "Y", "share": 75}, "added_cations_1e14_per_cm2": {"Tl": 1.81, "Y": 5.44}, "method": "Learned potentials made this structure. NEP89 quenched the two films, and PET-MAD relaxed them, and then, with every mass set to 25 u, melted the middle of the stack at 5000 K, held it at 3200 K for 4.5 ps, cooled it to 1400 K in 9 ps and then to 100 K, and relaxed it. r²SCAN at 500 eV (PAW, Γ point, dipole correction) then relaxed it for up to 12 steps, towards 0.12 eV/Å. Atoms tagged 0 stayed where the potentials put them, and those tagged 2 moved as one body. The undoped stacks' and crystalline oxides' values were calculated beforehand in the DFT code, with the same PAW files. A threshold shift is the vacuum step of a blank, which is the same stack with a layer of HfO₂, less this stack's.", "check_against_measurements": "This method missed its check: for six elements, differences between mean shifts were 0.32 V off, where 0.25 was allowed and predicting no change gives 0.44. That supports a large change's direction, and not its size. The other quantities are unchecked. No measured shift was compared for Tl. Measured with Y alone, in other stacks: −0.14 V for 0.1 nm of its oxide, and −0.22 V for 0.7 nm (Zheng et al., IEEE Transactions on Electron Devices, 2022).", "limits": "There is no silicon channel, gate metal or fixed charge, and the layer was put at the interface by hand. The potentials have no explicit long-range electrostatics. PET-MAD's energies favour large dipoles more than r²SCAN's do, so it probably exaggerates differences between layers. The slab's free faces can set its gap. The melt's height is fixed by an assumed volume for each oxide, which the added thickness mostly repeats.", "note": "This is one small glass. Its step scatters from glass to glass by 0.6 to 1.2 V, depending on the layer, so only the mean of many is a prediction. A state's shares are as the DFT code divides it among the atoms, and another division would give other shares.", "zero_of_the_shifts": "The blank only adds HfO₂ to HfO₂, which should shift nothing, yet its vacuum step lies 0.26 ± 0.05 V from that of the stack with no layer, for an unknown cause. So the zero of these shifts is unsure by about that much, and those from the blank were mostly more negative than the measured ones.", "threshold_shift_of_all_cells_V": {"mean": -0.614, "standard_error": 0.071, "cells": 126, "mean_from_the_stack_with_no_layer": -0.345}, "r2SCAN": {"vacuum_step_hafnia_less_silica_eV": -0.377, "slab_gap_eV": 3.694, "highest_filled_state_shares": {"Si": 0.0, "O": 0.95, "Hf": 0.04, "Tl": 0.0, "Y": 0.0}, "lowest_empty_state_shares": {"Si": 0.01, "O": 0.39, "Hf": 0.03, "Tl": 0.53, "Y": 0.04}, "threshold_shift_V": -0.871, "largest_force_left_eV_per_angstrom": 0.078, "dopants": {"Tl": {"effective_coordination_number": 2.26, "oxygen_bond_angstrom": 2.65, "share_of_its_oxygens_on_Si": 0.6, "share_of_its_oxygens_on_Hf": 0.6}, "Y": {"effective_coordination_number": 5.55, "oxygen_bond_angstrom": 2.267, "share_of_its_oxygens_on_Si": 0.27, "share_of_its_oxygens_on_Hf": 0.69}}, "Si_O_Si_bridges": 44, "oxygens_on_one_Si": 8, "O_O_bonds": 0}, "structure_from_the_learned_potentials": {"cell_angstrom": [10.5, 10.5, 29.0], "elements": "Si O O O O O O Si O Si O O Si O Si Si O O O O O O O Si O Si Si Si O Si O O Si O Si O O O Si Si O O O O O O Si Si O O O O O O Si Si O O O O O Si Si O O O O Si O Si O Si Hf O O Hf O O Hf Hf Hf O O Hf O O Hf O O O O O O Hf Hf O O Hf O O O O O O O O Hf O O Hf O O Hf Hf O O Hf O O O O O O Hf O Hf O O O Hf O O O Hf Hf Hf Hf O O O O O Hf Hf O O Tl Y Y Y O Y O O O O Tl Y O O Y O", "tags": "111010101010111010011001010101100011111010010110000111001101001101000001211112221112221121212212111211121112221221221211222121111212212121212222111111111111111111", "positions_angstrom": [[7.673, 2.448, 10.659], [6.152, 10.428, 12.451], [1.048, 5.669, 13.371], [4.388, 4.452, 6.033], [3.772, 5.415, 14.994], [7.135, 4.186, 5.966], [6.958, 0.505, 16.462], [8.097, 5.47, 6.341], [6.933, 2.397, 12.107], [2.338, 1.19, 5.777], [6.68, 1.515, 9.731], [5.652, 2.505, 7.41], [5.544, 7.429, 9.596], [5.847, 8.824, 10.355], [0.538, 5.66, 11.857], [0.326, 8.301, 8.402], [0.208, 9.314, 11.423], [5.387, 7.601, 8.01], [7.51, 8.94, 6.944], [1.354, 9.512, 13.663], [5.966, 7.769, 12.769], [2.685, 3.723, 7.745], [7.8, 0.941, 7.534], [0.237, 2.79, 10.742], [9.202, 10.196, 5.388], [5.715, 1.468, 12.774], [0.176, 9.542, 5.72], [4.97, 5.483, 16.125], [9.549, 5.746, 5.64], [2.929, 1.497, 11.249], [8.147, 8.862, 11.645], [5.148, 8.707, 5.748], [6.307, 1.23, 8.182], [0.181, 9.492, 7.334], [2.529, 7.247, 10.366], [6.856, 6.472, 9.909], [9.552, 8.264, 9.402], [2.57, 7.977, 11.867], [7.325, 5.152, 9.073], [5.132, 10.328, 6.005], [9.264, 2.012, 10.796], [1.743, 5.409, 5.805], [5.978, 4.854, 8.247], [1.689, 5.907, 10.695], [0.517, 6.892, 7.612], [3.26, 1.87, 9.682], [6.511, 8.95, 11.853], [0.481, 6.482, 6.038], [0.49, 7.967, 5.252], [2.345, 2.781, 5.32], [3.814, 0.568, 5.46], [4.07, 6.874, 10.052], [1.733, 8.239, 9.328], [10.387, 4.236, 11.38], [2.765, 4.144, 6.175], [6.256, 7.944, 6.68], [7.696, 3.966, 10.095], [2.631, 10.43, 11.41], [8.501, 5.274, 7.916], [5.689, 1.825, 14.33], [6.557, 0.323, 5.342], [7.849, 10.387, 6.273], [1.674, 9.35, 12.134], [9.862, 6.8, 11.629], [1.267, 0.123, 5.148], [0.828, 2.686, 9.236], [5.297, 0.058, 7.63], [2.272, 2.344, 8.49], [1.971, 1.234, 7.361], [5.749, 4.013, 6.856], [7.004, 6.656, 6.061], [9.518, 8.272, 11.036], [9.96, 2.268, 23.417], [2.198, 7.554, 16.052], [9.9, 4.046, 15.967], [0.41, 5.812, 19.699], [9.858, 3.997, 19.686], [3.562, 4.016, 23.844], [2.119, 7.515, 22.322], [4.71, 5.765, 23.41], [2.964, 3.982, 18.44], [7.118, 0.517, 20.047], [9.638, 6.076, 18.06], [9.958, 5.767, 23.426], [5.96, 5.766, 21.825], [6.002, 0.514, 23.791], [0.336, 2.214, 19.801], [1.848, 3.976, 20.176], [8.81, 7.518, 23.852], [9.793, 7.593, 20.085], [8.813, 0.524, 23.852], [1.862, 0.484, 20.204], [8.811, 4.016, 23.847], [4.708, 9.262, 23.416], [8.201, 0.448, 18.32], [0.709, 9.26, 21.84], [9.76, 0.518, 19.93], [0.576, 2.533, 16.53], [7.099, 7.537, 20.248], [0.753, 4.018, 23.79], [7.078, 4.012, 20.167], [6.948, 9.059, 18.173], [9.584, 2.012, 17.889], [3.237, 9.264, 22.028], [6.916, 2.364, 18.073], [9.455, 9.282, 18.117], [0.456, 9.34, 19.671], [8.489, 2.268, 22.028], [0.753, 0.517, 23.79], [7.375, 7.517, 22.319], [0.764, 0.979, 15.442], [3.561, 7.515, 23.843], [9.96, 9.266, 23.428], [5.756, 5.742, 19.698], [8.488, 9.269, 22.041], [3.234, 5.765, 22.027], [5.578, 2.013, 16.349], [0.716, 2.266, 21.835], [4.526, 4.115, 19.865], [4.622, 0.535, 19.921], [0.708, 5.77, 21.839], [3.24, 2.264, 22.034], [6.002, 4.022, 23.791], [5.741, 2.402, 19.74], [3.562, 0.513, 23.847], [5.646, 9.163, 19.746], [4.128, 9.154, 14.674], [1.723, 2.142, 18.29], [4.602, 7.395, 19.797], [7.376, 0.518, 22.324], [1.772, 7.573, 20.085], [8.487, 5.768, 22.038], [6.001, 7.512, 23.786], [8.392, 7.55, 18.648], [7.373, 4.018, 22.319], [3.226, 0.541, 18.496], [4.708, 2.265, 23.423], [4.355, 9.262, 18.086], [5.962, 2.272, 21.84], [4.346, 2.396, 18.114], [0.752, 7.517, 23.8], [5.962, 9.261, 21.834], [2.124, 4.015, 22.318], [2.125, 0.514, 22.32], [5.914, 4.125, 16.068], [1.773, 9.586, 18.031], [9.622, 0.448, 13.727], [2.227, 9.742, 15.613], [2.952, 7.503, 18.216], [5.608, 9.243, 16.239], [7.06, 5.955, 18.193], [8.419, 4.164, 18.019], [4.328, 5.538, 17.672], [1.734, 5.626, 18.173], [4.26, 1.851, 12.096], [4.002, 0.644, 16.451], [7.958, 4.58, 14.17], [4.15, 7.294, 13.816], [2.223, 3.703, 16.435], [5.617, 6.952, 15.753], [1.493, 5.572, 15.555], [1.482, 2.194, 11.662]]}, "structure_after_r2SCAN": {"cell_angstrom": [10.5, 10.5, 29.0], "elements": "Si O O O O O O Si O Si O O Si O Si Si O O O O O O O Si O Si Si Si O Si O O Si O Si O O O Si Si O O O O O O Si Si O O O O O O Si Si O O O O O Si Si O O O O Si O Si O Si Hf O O Hf O O Hf Hf Hf O O Hf O O Hf O O O O O O Hf Hf O O Hf O O O O O O O O Hf O O Hf O O Hf Hf O O Hf O O O O O O Hf O Hf O O O Hf O O O Hf Hf Hf Hf O O O O O Hf Hf O O Tl Y Y Y O Y O O O O Tl Y O O Y O", "tags": "111010101010111010011001010101100011111010010110000111001101001101000001211112221112221121212212111211121112221221221211222121111212212121212222111111111111111111", "positions_angstrom": [[7.69, 2.48, 10.639], [6.166, 10.523, 12.395], [0.995, 5.761, 13.315], [4.388, 4.452, 6.033], [3.782, 5.618, 14.9], [7.135, 4.186, 5.966], [6.962, 0.768, 16.334], [8.097, 5.47, 6.341], [6.934, 2.476, 12.068], [2.338, 1.19, 5.777], [6.7, 1.539, 9.718], [5.652, 2.505, 7.41], [5.543, 7.474, 9.6], [5.861, 8.898, 10.293], [0.513, 5.716, 11.801], [0.326, 8.301, 8.402], [0.175, 9.368, 11.349], [5.387, 7.601, 8.01], [7.51, 8.94, 6.944], [1.285, 9.624, 13.606], [5.914, 7.872, 12.708], [2.685, 3.723, 7.745], [7.8, 0.941, 7.534], [0.242, 2.825, 10.726], [9.202, 10.196, 5.388], [5.717, 1.557, 12.721], [0.176, 9.542, 5.72], [4.984, 5.723, 16.017], [9.549, 5.746, 5.64], [2.926, 1.544, 11.225], [8.126, 8.914, 11.605], [5.148, 8.707, 5.748], [6.307, 1.23, 8.182], [0.181, 9.492, 7.334], [2.522, 7.305, 10.365], [6.842, 6.495, 9.907], [9.527, 8.272, 9.361], [2.516, 8.05, 11.852], [7.32, 5.177, 9.071], [5.132, 10.328, 6.005], [9.275, 2.042, 10.797], [1.743, 5.409, 5.805], [5.978, 4.854, 8.247], [1.681, 5.962, 10.661], [0.517, 6.892, 7.612], [3.278, 1.891, 9.66], [6.494, 9.038, 11.804], [0.481, 6.482, 6.038], [0.49, 7.967, 5.252], [2.345, 2.781, 5.32], [3.814, 0.568, 5.46], [4.067, 6.945, 10.07], [1.732, 8.278, 9.307], [10.384, 4.282, 11.328], [2.765, 4.144, 6.175], [6.256, 7.944, 6.68], [7.717, 3.993, 10.075], [2.6, 10.482, 11.362], [8.501, 5.274, 7.916], [5.683, 1.976, 14.251], [6.557, 0.323, 5.342], [7.849, 10.387, 6.273], [1.62, 9.428, 12.085], [9.827, 6.843, 11.573], [1.267, 0.123, 5.148], [0.826, 2.688, 9.219], [5.297, 0.058, 7.63], [2.272, 2.344, 8.49], [1.971, 1.234, 7.361], [5.749, 4.013, 6.856], [7.004, 6.656, 6.061], [9.485, 8.318, 10.992], [9.913, 2.546, 23.268], [2.302, 7.801, 15.851], [9.892, 4.295, 15.822], [0.387, 6.086, 19.54], [9.829, 4.269, 19.526], [3.515, 4.294, 23.695], [2.073, 7.793, 22.173], [4.664, 6.043, 23.261], [2.937, 4.243, 18.313], [7.083, 0.786, 19.912], [9.624, 6.344, 17.899], [9.911, 6.045, 23.277], [5.913, 6.044, 21.676], [5.955, 0.792, 23.642], [0.297, 2.479, 19.657], [1.805, 4.259, 20.022], [8.763, 7.796, 23.703], [9.756, 7.853, 19.942], [8.767, 0.802, 23.703], [1.822, 0.751, 20.048], [8.764, 4.294, 23.698], [4.662, 9.54, 23.267], [8.179, 0.713, 18.203], [0.663, 9.538, 21.691], [9.723, 0.781, 19.781], [0.555, 2.769, 16.386], [7.064, 7.814, 20.097], [0.706, 4.296, 23.641], [7.042, 4.286, 20.012], [6.939, 9.337, 18.038], [9.561, 2.274, 17.741], [3.191, 9.542, 21.879], [6.898, 2.611, 17.955], [9.446, 9.544, 17.964], [0.432, 9.598, 19.517], [8.442, 2.546, 21.879], [0.707, 0.795, 23.641], [7.328, 7.795, 22.17], [0.759, 1.224, 15.286], [3.515, 7.793, 23.694], [9.914, 9.544, 23.278], [5.724, 6.009, 19.558], [8.441, 9.547, 21.892], [3.187, 6.043, 21.878], [5.572, 2.274, 16.242], [0.67, 2.544, 21.686], [4.485, 4.386, 19.746], [4.586, 0.799, 19.788], [0.661, 6.048, 21.69], [3.194, 2.542, 21.885], [5.956, 4.3, 23.642], [5.706, 2.675, 19.612], [3.516, 0.791, 23.698], [5.62, 9.429, 19.602], [4.148, 9.452, 14.53], [1.69, 2.407, 18.153], [4.57, 7.664, 19.638], [7.329, 0.796, 22.175], [1.738, 7.848, 19.917], [8.44, 6.046, 21.888], [5.955, 7.79, 23.637], [8.37, 7.816, 18.505], [7.326, 4.296, 22.17], [3.2, 0.81, 18.367], [4.662, 2.543, 23.274], [4.342, 9.542, 17.933], [5.916, 2.55, 21.691], [4.314, 2.661, 17.997], [0.705, 7.795, 23.651], [5.916, 9.539, 21.684], [2.077, 4.293, 22.169], [2.078, 0.792, 22.17], [5.936, 4.373, 15.954], [1.759, 9.836, 17.871], [9.529, 0.465, 13.776], [2.261, 10.015, 15.492], [2.955, 7.772, 18.064], [5.616, 9.51, 16.101], [7.039, 6.221, 18.057], [8.38, 4.425, 17.89], [4.323, 5.771, 17.55], [1.719, 5.9, 18.0], [4.252, 1.906, 12.061], [3.987, 0.928, 16.32], [8.078, 4.802, 14.044], [4.086, 7.519, 13.8], [2.2, 3.933, 16.305], [5.592, 7.213, 15.669], [1.49, 5.804, 15.475], [1.5, 2.265, 11.643]]}, "run_times": ["melt and quench of 2 cells with the learned potential PET-MAD, 64 runs (162 atoms): 1,993 to 5,493 s each on 4 vCPUs (AMD EPYC, Intel Xeon).", "r²SCAN relaxation, 126 runs (162 atoms): 98 to 1,571 s each on 16 vCPUs (AMD EPYC, Intel Xeon).", "HSE06 single point, 3 runs (162 atoms): 834 to 1,563 s each on 16 vCPUs (Intel Xeon)."]}